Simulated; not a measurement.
{"formula": "Ru4ZnSi3", "space_group": "P4/mmm", "property": "optical response and colour of a metal", "method": {"name": "r²SCAN", "program": "dft", "known_error": "In our tests on 21 metals, its reflectance near 633 nm missed the measured one by 4 percentage points in the median, but by 19 to 28 in copper, TiN and AuAl₂, and in an earlier test by 38 in VN."}, "notes": ["The spectrum is that of independent particles, without local fields or spin–orbit coupling. The free electrons' damping isn't calculated, but taken as 0.1 eV. The transitions between bands are smeared by 0.1 eV, and their lifetimes, which would smooth peaks and dips, are left out.", "A reflectance is a flat surface's at normal incidence, and the colour is that of its mirror reflection in daylight. They and ε are means over polarisations. The film is free-standing and has that mean ε, and the sunlight is AM1.5G. The sphere is far smaller than the wavelength, and a value for a range is a mean over photon energy. The dip is the lowest clear local minimum from 390 to 750 nm, and its place is only rough.", "The lowest plasmon is taken as the first energy at which ε₁ rises through zero with an ε₂ under 2, or under 5 if that zero is sharp. The strongest peak of energy loss can lie far higher."], "values": {"unscreened_plasma_energy_of_free_electrons_eV": 6.27, "least_unscreened_plasma_energy_over_polarisations_eV": 6.13, "polarisation_of_plasmon_and_onset": "none, as they are those of the mean ε", "lowest_plasmon_eV": 1.67, "interband_onset_eV": null, "width_of_clear_window_above_plasmon_eV": 0.0, "reflectance_percent": {"450 nm": 43, "550 nm": 37, "633 nm": 28, "650 nm": 27}, "permittivity_at_633_nm": {"ε1": 6.2, "ε2": 6.1}, "dip_in_reflectance": {"wavelength_nm": 700, "reflectance_percent": 24}, "interband_ε2": {"0.5 eV": 38, "0.75 eV": 14, "1 eV": 6.3, "1.25 eV": 3.9, "1.5 eV": 3.1, "2 eV": 6.0, "3 eV": 19, "5 eV": 8.2}, "colour_CIELAB": {"L*": 66, "a*": -4, "b*": -9, "C*": 10}, "sunlight_absorbed_by_an_opaque_piece_percent": 44, "daylight_through_a_10_nm_film_percent": 41, "width_of_hyperbolic_range_eV": 0.0, "absorption_of_a_small_sphere_in_water_um2_per_um3": {"400 to 700 nm": 11, "700 to 1350 nm": 13}, "mean_interband_ε2_from_800_to_2500_nm": 10}, "structure": {"cell": {"a": 4.128, "c": 5.869}, "sites": [["Ru", "4i", 0, 0.5, 0.2585], ["Zn", "1a", 0, 0, 0], ["Si", "1b", 0, 0, 0.5], ["Si", "1c", 0.5, 0.5, 0], ["Si", "1d", 0.5, 0.5, 0.5]], "relaxed_in": "r²SCAN", "starting_structure": "a calculated one from the Alexandria database"}, "ground_state": {"method": "r²SCAN", "program": "dft", "energy_above_hull_meV_per_atom": 7, "magnetic_order": "none"}, "notes_on_the_results": {"notes": ["The free electrons' plasma energy is 6.27 eV (6.3 across c and 6.1 along c). With the transitions between bands, the lowest plasmon lies at 1.67 eV, where the mean ε₁ rises through zero and ε₂, with the free electrons' part, is 4.5. With such a loss a zero counts only if its width is under a fifth of its energy, and this one's width is 0.33 eV. By axis, the lowest plasmons are: none under 8 eV (a zero at 1.68 eV is too damped) across c and 1.66 eV along c.", "Up to 8 eV, the mean ε₂ of the transitions between bands has a local peak of 19 at 3.0 eV. It is already over 1 at 0.3 eV, the lowest energy that is looked at, so no onset is given. It is over 1 at the plasmon, so no clear window, in which it would stay under 1, opens there.", "Between 0.5 and 5 eV, a small sphere of it in water absorbs with its most prominent peak at 1.56 eV, where its cross-section for each volume is 40 μm² per μm³ and ε is −3.0 + 3.7i for the polarisation that absorbs most. By 5 eV that cross-section has risen further, to 53. The sphere's plasmon needs ε₁ near −3.5 and a small ε₂.", "From 3.26 eV to 3.47 eV, ε₁ is negative for one polarisation and positive for another, and that is the widest of several such stretches. But to count as hyperbolic it has to be larger in size than ε₂ in both, and no such range is 0.05 eV wide. Within that stretch it comes nearest at 3.36 eV, where ε is 1.1 + 14i across c and −0.86 + 14i along c."]}, "run_times": {"this_property": ["r²SCAN single point with independent-particle optics (8 atoms, 576 k-points, 53 empty bands): 7.5 min on 4 vCPUs (AMD EPYC)."]}}